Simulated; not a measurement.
{"formula": "C9H11BBrF4FeO2Sb", "space_group": "P-1", "property": "orbital make-up of the electronic states", "method": {"name": "r²SCAN+rVV10, with Löwdin's projections of the states", "program": "our DFT code", "known_error": "In our tests on 61 crystals, our DFT code and VASP agreed within 0.05 eV on a centre and 1 point on a share nine times in ten, but another choice of orbitals often changes a share by 10 to 60% of itself, and typically moves a centre by 0.1 eV, or by 0.3 for an early metal's d and 0.7 for a metal's p."}, "notes": ["Our DFT code projects the states on free atoms' orbitals, made orthogonal by Löwdin's method, and our own script averages over energy, so counts and shares are approximate.", "A shell's centre is the mean energy of the middle 80% of its filled states, over all its element's atoms, and its marks are the means around their 10% and 90% points. Its count includes its share of the bonds, so a formally empty shell has one too.", "Energies are from the valence-band top, and states are counted down to −12 eV, or −17 for Sb 5s. A shell may have gaps between its marks, so its centre is a mean and needn't be a level. Weight in a distant band can pull a mark far out, and the centre too.", "The shares of the highest filled and the lowest empty state are means over any states that are degenerate with them. Those within 0.3 eV can differ, since a flatter band nearby can outweigh that state.", "The rest of the states lies in shells that aren't named, such as most elements' outer s, or in no orbital, as between the atoms. Most metals' empty p shells aren't projected on, so their neighbours' counts and shares take in part of that weight.", "These states are calculated without spin–orbit coupling, which would split Br 4p and Sb 5p.", "The remaining notes are on the crystal's structure and ground state.", "In a crystal of molecules, the gap in r²SCAN+rVV10 was typically 35 to 45% narrower than by G₀W₀ in our tests."], "caution": "Some of these results are doubtful; see the notes after them.", "values": {"filled_shells": {"Fe 3d": {"electrons_per_atom": 6.8, "centre_eV": -1.09, "lower_mark_eV": -5.1, "upper_mark_eV": 0.0}, "Sb 5s": {"electrons_per_atom": 1.4, "centre_eV": -8.37, "lower_mark_eV": -13.2, "upper_mark_eV": -5.2}, "Sb 5p": {"electrons_per_atom": 2.3, "centre_eV": -2.53, "lower_mark_eV": -7.4, "upper_mark_eV": -1.1}, "H 1s": {"electrons_per_atom": 0.7, "centre_eV": -5.36, "lower_mark_eV": -10.1, "upper_mark_eV": -3.2}, "B 2p": {"electrons_per_atom": 0.8, "centre_eV": -6.13, "lower_mark_eV": -6.3, "upper_mark_eV": -5.0}, "C 2p": {"electrons_per_atom": 2.8, "centre_eV": -4.3, "lower_mark_eV": -7.8, "upper_mark_eV": -1.3}, "O 2p": {"electrons_per_atom": 4.4, "centre_eV": -5.56, "lower_mark_eV": -8.2, "upper_mark_eV": -2.5}, "Br 4p": {"electrons_per_atom": 5.4, "centre_eV": -1.18, "lower_mark_eV": -3.0, "upper_mark_eV": -0.5}, "F 2p": {"electrons_per_atom": 5.6, "centre_eV": -3.87, "lower_mark_eV": -6.7, "upper_mark_eV": -2.2}}, "shares_within_0.3_eV_of_the_valence_band_top_percent": {"Fe 3d": 61, "C 2p": 20, "O 2p": 9, "Br 4p": 5, "Sb 5p": 1, "the rest": 3}, "shares_within_0.3_eV_of_the_conduction_band_bottom_percent": {"Fe 3d": 41, "C 2p": 29, "Sb 5s": 12, "Sb 5p": 5, "Br 4p": 4, "H 1s": 1, "O 2p": 1, "the rest": 7}, "shares_of_the_highest_filled_state_percent": {"Fe 3d": 62, "C 2p": 22, "O 2p": 6, "Br 4p": 5, "F 2p": 1, "the rest": 4}, "shares_of_the_lowest_empty_state_percent": {"Fe 3d": 40, "C 2p": 28, "Sb 5s": 12, "Sb 5p": 5, "Br 4p": 5, "H 1s": 1, "the rest": 8}}, "structure": {"cell": {"a": 8.801, "b": 8.881, "c": 9.153, "alpha": 107.61, "beta": 90.64, "gamma": 94.86}, "sites": [["Fe", "2i", 0.1887, 0.2941, 0.1961], ["Sb", "2i", 0.3098, 0.0797, 0.2624], ["H", "2i", 0.0453, 0.58, 0.2615], ["H", "2i", 0.0737, 0.9188, 0.3464], ["H", "2i", 0.1867, 0.4799, -0.0072], ["H", "2i", 0.1922, 0.0243, 0.5117], ["H", "2i", 0.2477, 0.8442, 0.3802], ["H", "2i", 0.228, 0.5381, 0.4827], ["H", "2i", 0.3884, 0.8263, 0.7124], ["H", "2i", 0.4204, 0.0298, 0.7191], ["H", "2i", 0.4531, 0.378, 0.0484], ["H", "2i", 0.4531, 0.8741, 0.5459], ["H", "2i", 0.48, 0.4184, 0.3513], ["B", "2i", 0.2745, 0.3434, 0.6832], ["C", "2i", 0.0245, 0.2558, 0.2901], ["C", "2i", 0.1255, 0.1695, 0.0142], ["C", "2i", 0.1553, 0.533, 0.2447], ["C", "2i", 0.1904, 0.9509, 0.3926], ["C", "2i", 0.2297, 0.481, 0.104], ["C", "2i", 0.2521, 0.5117, 0.3626], ["C", "2i", 0.3717, 0.4265, 0.1331], ["C", "2i", 0.3849, 0.4472, 0.2929], ["C", "2i", 0.457, 0.9111, 0.6705], ["O", "2i", 0.0828, 0.7629, 0.6454], ["O", "2i", 0.0833, 0.092, 0.8939], ["Br", "2i", 0.3099, 0.8423, 0.0227], ["F", "2i", 0.1262, 0.2693, 0.6543], ["F", "2i", 0.2692, 0.508, 0.7325], ["F", "2i", 0.354, 0.3001, 0.5438], ["F", "2i", 0.3512, 0.2938, 0.7915]], "relaxed_in": "r²SCAN+rVV10", "starting_structure": "a measured one from the Crystallography Open Database"}, "ground_state": {"method": "r²SCAN+rVV10", "program": "our DFT code", "energy_above_hull_meV_per_atom": 154, "magnetic_order": "none"}, "notes_on_the_results": {"notes": ["What a shell has below the lowest energy that is counted, as in the 2s bands of N, O and F, is left out, so its count can be short. That limit may run through a band here, so the marks and centres of H 1s may depend on it."]}, "run_times": {"this_property": ["Our DFT code, r²SCAN+rVV10 single point with density of states (60 atoms, 3×3×3 k-mesh, 7×7×7 k-mesh for the density of states): 3.3 min on 16 vCPUs (Intel Xeon)."]}}